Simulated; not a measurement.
{"formula": "Bi4GeTe7", "space_group": "P-3m1", "property": "relaxed structure and ground state", "method": {"name": "r²SCAN+rVV10", "program": "dft", "spin_orbit_shift_from": {"band gap": "r²SCAN+rVV10+SOC", "formation energy": "r²SCAN+rVV10+SOC"}, "in_general": "The crystal is relaxed with density functional theory in a plane-wave PAW code, using r²SCAN+rVV10, with spin. That is r²SCAN, a meta-GGA functional, with the nonlocal rVV10 term for dispersion forces. DFT starts from a learned potential's guess (PET-MAD or PET-OMat) where that lies near the starting structure, and from the starting structure too where the guess goes far. A few collinear magnetic orders are tried wherever a moment survives, and the relaxation keeps the starting symmetry unless such an order lowers it. All this is at 0 K, for perfectly ordered crystals, without zero-point energy, spin–orbit coupling or a Hubbard U.", "caveats": ["The real crystal has Ge and Bi partly mixed. This is an ordered model of it."]}, "values": {"volume_Å3_per_atom": 33.51, "density_g_per_cm3": 7.44, "formation_energy_eV_per_atom": -0.227, "cohesive_energy_eV_per_atom": 2.87, "band_gap_eV": 0.79, "least_direct_gap_eV": 0.79, "formation_energy_with_spin_orbit_eV_per_atom": -0.16, "band_gap_with_spin_orbit_eV": 0.0, "magnetic_order": "none"}, "structure": {"cell": {"a": 4.359, "c": 24.436}, "sites": [["Bi", "2d", "1/3", "2/3", 0.1523], ["Bi", "2d", "1/3", "2/3", 0.4159], ["Ge", "1a", 0, 0, 0], ["Te", "1b", 0, 0, 0.5], ["Te", "2c", 0, 0, 0.2231], ["Te", "2d", "1/3", "2/3", 0.6549], ["Te", "2d", "1/3", "2/3", 0.9329]], "relaxed_in": "r²SCAN+rVV10", "starting_structure": "a calculated one from the Materials Project", "before_relaxation": {"space_group": "P-3m1", "cell": {"a": 4.383, "c": 24.914}, "sites": [["Bi", "2d", "1/3", "2/3", 0.1505], ["Bi", "2d", "1/3", "2/3", 0.4173], ["Ge", "1a", 0, 0, 0], ["Te", "1b", 0, 0, 0.5], ["Te", "2c", 0, 0, 0.2199], ["Te", "2d", "1/3", "2/3", 0.652], ["Te", "2d", "1/3", "2/3", 0.9335]]}}, "notes_on_the_results": {"notes": ["Relaxed Bi₄GeTe₇: space group P-3m1, 12 atoms in the primitive cell, 33.51 Å³ per atom, 7.44 g/cm³", "Neighbours: Bi1 and Bi2 have 6 Te at 3.05 to 3.27 Å [BiTe₆ octahedron, angles 84 to 92°]. Ge has 6 Te at 3.00 Å [GeTe₆ octahedron, angles 87 to 93°]. Te1 has 6 Bi at 3.25 Å. Te2 and Te3 have 3 Bi at 3.05 Å. Te4 has 3 Ge at 3.00 Å and 3 Bi at 3.27 Å.", "The strongest bonds, judged by their lengths, form layers, and the shortest contact between those is Te–Te at 3.90 Å.", "Formation energy: −0.227 eV per atom, from rhombohedral Bi (space group R-3m), Ge (space group Fd-3m) and trigonal Te (space group P3_121).", "Magnetism: no moments survive from a start with parallel spins.", "Band gap (r²SCAN+rVV10): 0.79 eV, direct, at A.", "Band gap in r²SCAN+rVV10, with spin–orbit coupling: none, as the valence and conduction bands touch. Without it the gap is 0.79 eV.", "In r²SCAN+rVV10 the coupling raises the formation energy by 0.067 eV per atom, to −0.160."]}, "run_times": {"this_calculation": ["r²SCAN+rVV10 single point, 2 runs (12 atoms): 9 s (36 k-points) and 11 s (27 k-points, spin-polarised) on 4 vCPUs (AMD EPYC).", "r²SCAN+rVV10 relaxation (12 atoms, 27 k-points, 7 steps): 22 s on 4 vCPUs (AMD EPYC).", "r²SCAN+rVV10 relaxation, 2 runs (12 atoms): 12 s (144 k-points, 4 steps) and 15 s (98 k-points, 7 steps) on 16 vCPUs (AMD EPYC).", "r²SCAN+rVV10 single point with band energies (12 atoms, 98 k-points, bands at 39 k-points): 8 s on 16 vCPUs (AMD EPYC).", "r²SCAN+rVV10 single point with band energies (12 atoms, 98 k-points, bands at 3 k-points): 15 s on 4 vCPUs (AMD EPYC).", "r²SCAN+rVV10+SOC single point with band energies (12 atoms, 36 k-points, bands at 8 k-points): 11 s on 16 vCPUs (AMD EPYC).", "Together these used 16 vCPU-minutes."]}}